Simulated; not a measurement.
{"material": "SrAl2H2", "space_group": "P-3m1 (164)", "method": "Plane-wave PAW DFT in our DFT code, on a perfect, fully ordered crystal, which may really be disordered, or stable only at another pressure or temperature. The main method, r²SCAN, relaxed it at 0 K within its space group, and searched its primitive cell for a lower electronic or magnetic state. Its Fermi surface is in r²SCAN, PBEsol, LAK (the meta-GGA of Lebeda, Aschebrock and Kümmel), HSE06 and r²SCAN with spin–orbit coupling, all from that structure and any moments, with no further search. Spin–orbit coupling is left out unless it's named. The interpolated bands were cut into sheets at a row of energies, for a thermal mean at 295 K, and Chambers's formula was summed over the electrons' semiclassical orbits on them, without magnetic breakdown. Except in any section on phonons, the scattering isn't calculated. Every state is assumed to have either the same mean free path λ or the same relaxation time, whose size then cancels from the weak-field Hall coefficient.", "definitions": "The Hall tensor R is that of E = (R B) × J, and is negative for electrons. Its mean is a third of its trace. The Hall density is 1/|eR|, from that mean, and counts the carriers only for a single round pocket. ρλ is the resistivity times an equal path, and its mean is that of the mean conductivity. The Hall mobility is the size of the mean R over the mean resistivity, so in an anisotropic metal it mixes directions. It's left out where the anisotropy is extreme, or puts it above the mobility for every choice of axes. The ballistic conductance is per area of the named plane. x lies along a, y in the plane of a and b, and z at right angles to both.", "tests": "Our tests, as shares of a Hall tensor's largest component (or of 0.5e-10 m³/C, if that is more), for assumed scattering: in the main method, finer meshes and sheets moved about 4,000 metals' tensors at 0 K by a median 0.3%, about one in 100 by over 10%, and the worst by 56%. Our own sum over the triangles stands in for the orbits where the usual sheets failed, where ρλ differs over tenfold between directions, or where the tensors at 0 and 295 K lie very far apart. In PBEsol, VASP with BoltzTraP2 repeated 131 cells of up to 8 atoms within a median 2.5% for equal paths and 5% for equal times, though a tenth were over about 20% off, and the worst 73%. The finer settings moved the mean transverse magnetoresistance at 100 T nm by a median 0.3% of itself and up to 20%, where it's over 0.001%. HSE06's k-mesh is twice as coarse as the others', and neither it nor the phonons' meshes were tested.", "lab_check": "Our Hall coefficients missed their lab check, which was fixed beforehand for equal paths. In 15 nonmagnetic compounds at room temperature, two of them silicides and none an aluminide, the main method's differed from the measured ones by a median 59%, with one sign wrong, and 5 of 14 elements' signs were wrong too. For equal times the compounds' differed by 57%, with no sign wrong. With the phonons' own scattering they differed by 39%, with no sign wrong, in the 14 that gave a value. Most of the measurements are of films or were read off figures, and three doubtful ones were left out. Other studies of three of our worst misses, which we looked for only afterwards, differ from those used by up to tenfold and lie nearer to ours, so these figures may overstate our errors up to twofold.", "series": ["Crystals in P-3m1 with 2 Al, 1 Sr and 2 X in the primitive cell: Hall coefficients"], "doubts": ["Some of these results are doubtful; see the notes after them."], "with_the_phonons'_scattering": "Its phonons weren't calculated, so its stability is unchecked too.", "Hall_coefficient_at_295_K_for_assumed_scattering_1e-10_m3_C": {"r²SCAN": {"equal_mean_free_paths": {"field along a": -93.6, "field along c": 35.3, "mean": -50.6}, "equal_relaxation_times": {"field along a": -56.1, "field along c": 126.0, "mean": 4.74}}, "PBEsol": {"equal_mean_free_paths": {"field along a": -53.0, "field along c": 17.3, "mean": -29.6}, "equal_relaxation_times": {"field along a": -43.2, "field along c": 59.3, "mean": -8.99}}, "LAK": {"equal_mean_free_paths": {"field along a": -145.0, "field along c": 61.2, "mean": -76.3}, "equal_relaxation_times": {"field along a": -68.4, "field along c": 216.0, "mean": 26.4}}, "HSE06": {"equal_mean_free_paths": {"field along a": -202.0, "field along c": 79.2, "mean": -108.0}, "equal_relaxation_times": {"field along a": -73.4, "field along c": 317.0, "mean": 56.8}}, "r²SCAN with spin–orbit coupling": {"equal_mean_free_paths": {"field along a": -93.6, "field along c": 35.0, "mean": -50.7}, "equal_relaxation_times": {"field along a": -56.4, "field along c": 126.0, "mean": 4.3}}}, "its_mean_for_equal_paths": {"sign": "All 5 methods with a value have it negative, though they share that assumption.", "range_across_methods_1e-10_m3_C": 78.4, "as_percent_of_their_mean_size": 120.0, "equal_times_give_the_opposite_sign_in": ["r²SCAN", "LAK", "HSE06", "r²SCAN with spin–orbit coupling"]}, "from_that_mean": {"PBEsol": {"sign": "as of electrons", "Hall_density_1e22_per_cm3": 0.211, "Hall_density_per_atom": 0.0356, "Hall_mobility_for_each_nm_of_path_cm2_V_s": 3.17}}, "by_band_in_r²SCAN_for_equal_paths": {"about": "The bands near the Fermi level, upwards in energy, but for those with next to no part. Two that a screw axis sticks together on a face of the zone count as one.", "bands": [{"percent_of_the_conductivity": 15.2, "part_of_the_mean_Hall_coefficient_1e-10_m3_C": 27.5}, {"percent_of_the_conductivity": 28.0, "part_of_the_mean_Hall_coefficient_1e-10_m3_C": 36.4}, {"percent_of_the_conductivity": 56.8, "part_of_the_mean_Hall_coefficient_1e-10_m3_C": -115.0}]}, "magnetoresistance": {"about": "The rise of the resistivity in a field, in % and to no finer than 0.001, for equal paths. It depends only on the field times the path. A mean is over fields and currents along x, y and z. These values have no lab check.", "transverse_mean": {"r²SCAN": {"100 T nm": 2.4, "1000 T nm": 150.0}, "PBEsol": {"100 T nm": 1.8, "1000 T nm": 110.0}, "LAK": {"100 T nm": 3.2, "1000 T nm": 190.0}, "HSE06": {"100 T nm": 3.9, "1000 T nm": 230.0}, "r²SCAN with spin–orbit coupling": {"100 T nm": 2.4, "1000 T nm": 150.0}}, "longitudinal_mean": {"r²SCAN": {"100 T nm": 0.75, "1000 T nm": 24.0}, "PBEsol": {"100 T nm": 0.55, "1000 T nm": 20.0}, "LAK": {"100 T nm": 0.98, "1000 T nm": 27.0}, "HSE06": {"100 T nm": 1.3, "1000 T nm": 31.0}, "r²SCAN with spin–orbit coupling": {"100 T nm": 0.74, "1000 T nm": 24.0}}, "in_r²SCAN_at_100_T_nm": {"field along x": {"current along x": 0.74, "current along y": 2.3, "current along z": 2.1}, "field along y": {"current along x": 2.3, "current along y": 0.75, "current along z": 2.1}, "field along z": {"current along x": 2.9, "current along y": 2.9, "current along z": 0.77}}}, "Fermi_surface": {"r²SCAN": {"rho_lambda_1e-16_ohm_m2": {"along a": 123.0, "along c": 167.0, "mean": 135.0}, "mean_speed_1e5_m_s": 5.37, "ballistic_conductance_1e15_S_m2": {"(0001)": 0.0484, "(10-10)": 0.0592, "(11-20)": 0.0591, "(10-11)": 0.0554}}, "PBEsol": {"rho_lambda_1e-16_ohm_m2": {"along a": 85.5, "along c": 115.0, "mean": 93.4}, "mean_speed_1e5_m_s": 5.84, "ballistic_conductance_1e15_S_m2": {"(0001)": 0.0703, "(10-10)": 0.0854, "(11-20)": 0.085, "(10-11)": 0.0794}}, "LAK": {"rho_lambda_1e-16_ohm_m2": {"along a": 167.0, "along c": 227.0, "mean": 184.0}, "mean_speed_1e5_m_s": 4.9, "ballistic_conductance_1e15_S_m2": {"(0001)": 0.0354, "(10-10)": 0.0434, "(11-20)": 0.0433, "(10-11)": 0.0407}}, "HSE06": {"rho_lambda_1e-16_ohm_m2": {"along a": 210.0, "along c": 282.0, "mean": 230.0}, "mean_speed_1e5_m_s": 4.84, "ballistic_conductance_1e15_S_m2": {"(0001)": 0.0285, "(10-10)": 0.0346, "(11-20)": 0.0346, "(10-11)": 0.0325}}, "r²SCAN with spin–orbit coupling": {"rho_lambda_1e-16_ohm_m2": {"along a": 123.0, "along c": 166.0, "mean": 135.0}, "mean_speed_1e5_m_s": 5.37, "ballistic_conductance_1e15_S_m2": {"(0001)": 0.0483, "(10-10)": 0.0592, "(11-20)": 0.059, "(10-11)": 0.0553}}}, "at_0_K": {"Hall_coefficient_1e-10_m3_C": {"r²SCAN": {"equal_mean_free_paths": {"field along a": -96.8, "field along c": 33.8, "mean": -53.3}, "equal_relaxation_times": {"field along a": -58.0, "field along c": 131.0, "mean": 4.86}}, "PBEsol": {"equal_mean_free_paths": {"field along a": -54.0, "field along c": 17.1, "mean": -30.3}, "equal_relaxation_times": {"field along a": -44.3, "field along c": 60.5, "mean": -9.36}}, "LAK": {"equal_mean_free_paths": {"field along a": -155.0, "field along c": 55.6, "mean": -85.0}, "equal_relaxation_times": {"field along a": -71.5, "field along c": 229.0, "mean": 28.5}}, "HSE06": {"equal_mean_free_paths": {"field along a": -223.0, "field along c": 66.2, "mean": -127.0}, "equal_relaxation_times": {"field along a": -77.7, "field along c": 342.0, "mean": 62.2}}, "r²SCAN with spin–orbit coupling": {"equal_mean_free_paths": {"field along a": -96.9, "field along c": 33.4, "mean": -53.4}, "equal_relaxation_times": {"field along a": -58.3, "field along c": 130.0, "mean": 4.42}}}, "largest_change_of_a_component_with_finer_meshes_and_sheets_in_r²SCAN": {"equal_mean_free_paths": {"1e-10_m3_C": 0.028, "percent_of_the_largest_component": 0.0}, "equal_relaxation_times": {"1e-10_m3_C": 0.08, "percent_of_the_largest_component": 0.1}}}, "copper_calculated_likewise": {"Hall_coefficient_at_295_K_1e-10_m3_C": {"with_the_phonons'_scattering": {"r²SCAN": -0.399, "PBEsol": -0.389, "RPBE": -0.477}, "equal_mean_free_paths": {"r²SCAN": -0.357, "PBEsol": -0.358, "LAK": -0.35, "HSE06": -0.375}, "equal_relaxation_times": {"r²SCAN": -0.452, "PBEsol": -0.453, "LAK": -0.444, "HSE06": -0.472}}, "transverse_magnetoresistance_at_100_T_nm_percent": {"r²SCAN": 0.027, "PBEsol": 0.027, "LAK": 0.027, "HSE06": 0.028}}, "structure_in_r²SCAN": {"conventional_cell": {"lengths_A": [4.5208, 4.5208, 4.7681], "angles_deg": [90.0, 90.0, 120.0]}, "primitive_vectors_A": [[4.5208, 0.0, 0.0], [-2.2604, 3.9151, 0.0], [0.0, 0.0, 4.7681]], "fractional_sites": [["Sr", 0.0, 0.0, 0.0], ["Al", 0.3333, 0.6667, 0.4592], ["Al", 0.6667, 0.3333, 0.5408], ["H", 0.3333, 0.6667, 0.1031], ["H", 0.6667, 0.3333, 0.8969]]}, "notes_on_the_results": {"doubts": ["In LAK and HSE06 its Fermi surface is small, so a slight shift of its bands or slight doping could change these values greatly.", "The mean Hall coefficient's sign depends on the scattering: r²SCAN's for equal paths is the opposite of that for equal times, and so may be wrong."]}, "run_times": ["r²SCAN relaxation of the crystal, with a search for lower electronic states, in our DFT code (5 atoms): 64 s on 32 vCPUs (AMD EPYC 9755).", "r²SCAN Fermi sheets at 295 K, with their orbits in a magnetic field, in our DFT code (5 atoms): 22 s on 16 vCPUs (Intel Xeon).", "r²SCAN Fermi sheets at 0 K, with their orbits in a magnetic field, in our DFT code, 2 runs (5 atoms): 12 to 20 s each on 16 vCPUs (Intel Xeon).", "PBEsol Fermi sheets at 295 K, with their orbits in a magnetic field, in our DFT code (5 atoms): 18 s on 16 vCPUs (Intel Xeon).", "PBEsol Fermi sheets at 0 K, with their orbits in a magnetic field, in our DFT code (5 atoms): 8 s on 16 vCPUs (AMD EPYC).", "LAK Fermi sheets at 295 K, with their orbits in a magnetic field, in our DFT code (5 atoms): 32 s on 16 vCPUs (Intel Xeon).", "LAK Fermi sheets at 0 K, with their orbits in a magnetic field, in our DFT code (5 atoms): 17 s on 16 vCPUs (Intel Xeon).", "HSE06 Fermi sheets at 295 K, with their orbits in a magnetic field, in our DFT code (5 atoms): 38 s on 16 vCPUs (AMD EPYC).", "HSE06 Fermi sheets at 0 K, with their orbits in a magnetic field, in our DFT code (5 atoms): 26 s on 16 vCPUs (AMD EPYC).", "r²SCAN with spin–orbit coupling Fermi sheets at 295 K, with their orbits in a magnetic field, in our DFT code (5 atoms): 41 s on 16 vCPUs (Intel Xeon).", "r²SCAN with spin–orbit coupling Fermi sheets at 0 K, with their orbits in a magnetic field, in our DFT code (5 atoms): 27 s on 16 vCPUs (AMD EPYC)."]}